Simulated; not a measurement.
{"formula": "Sc4HfGa5", "space_group": "P4/mmm", "property": "magnetic ground state among collinear orders", "method": {"name": "r²SCAN", "program": "dft", "known_error": "On metals with no moment on V to Ni or in an f shell in our tests, it told rightly whether a magnet has a net moment or is an antiferromagnet in 4 of 7, gave moments to 7 of 18 that have no magnetic order, and made weak magnets' moments several times too large. Its competing phases and elements may have used any of our builds. Put on one zero, their energies agreed within 0.13 meV per atom in nine of ten, but about one magnetic run in fifty ended in another state."}, "notes": ["The moments are spins alone, and a site's is that within a sphere whose radius is about 0.4 of its atom's shortest bond.", "A label such as Sc1 counts that element's sites, in the structure's order.", "The values with spin–orbit coupling rest on a further run, with no atom moved and the spins started along c. All the others leave it out."], "caution": "Some of these results are doubtful; see the notes after them.", "values": {"magnetic_order": "antiferromagnetic", "kind_of_order_is_decided_in_this_method": false, "net_moment_μB_per_formula_unit": 0.0, "site_moments_μB": {"Sc1": [0.29, -0.29], "Sc2": [0.27, -0.27]}, "with_spin_orbit": {"sizes_of_spin_moments_μB": {"Sc": 0.24}}, "without_it_on_the_same_k_points": {"sizes_of_spin_moments_μB": {"Sc": 0.24}}, "list_of_orders": [{"order": "spins opposed in all of the Sc2–Sc2 pairs at 3.99 Å, all of the Sc1–Sc2 pairs at 4.00 Å and none of the Sc1–Sc1 pairs at 7.93 Å", "energy_meV_per_magnetic_atom": -4.7}, {"order": "spins opposed in none of the Sc2–Sc2 pairs at 3.99 Å, all of the Sc1–Sc2 pairs at 4.00 Å and none of the Sc1–Sc1 pairs at 7.93 Å", "energy_meV_per_magnetic_atom": -4.0}, {"order": "the ground state's order (spins opposed in all of the Sc2–Sc2 pairs at 3.99 Å, all of the Sc1–Sc2 pairs at 4.00 Å and all of the Sc1–Sc1 pairs at 7.93 Å)", "energy_meV_per_magnetic_atom": -3.7}, {"order": "parallel spins", "energy_meV_per_magnetic_atom": 0}]}, "structure": {"cell": {"a": 3.043, "c": 19.925}, "sites": [["Sc", "2g", 0, 0, 0.1991], ["Sc", "2g", 0, 0, 0.4], ["Hf", "1a", 0, 0, 0], ["Ga", "1d", 0.5, 0.5, 0.5], ["Ga", "2h", 0.5, 0.5, 0.0992], ["Ga", "2h", 0.5, 0.5, 0.2999]], "relaxed_in": "r²SCAN", "starting_structure": "a calculated one from the Alexandria database"}, "ground_state": {"method": "r²SCAN", "program": "dft", "energy_above_hull_meV_per_atom": 72}, "notes_on_the_results": {"notes": ["By their coarse meshes of k-points, the list's energies can be several meV off.", "The magnetic order is undecided, since the lowest states are too close to rank with confidence. One of them has a net moment of 0.7 μB per formula unit, and the values are for another. Spins are parallel out to 3.04 Å, and opposed in all of the Sc2–Sc2 pairs at 3.99 Å and in all of the Sc1–Sc2 pairs at 4.00 Å. The spins form alternating (001) layers, 4.0 to 7.9 Å apart. DFT often gives a metal weak moments that the real one lacks, so this one's may not be real.", "This is the lowest state found from 27 collinear starts. The list's distances and energies, per Sc, are from rougher runs with fewer k-points, on the structure relaxed from parallel spins. With the full k-points, and relaxed only where that promised a gain, this state lies 5.6 meV per Sc below parallel spins. Relaxing this order promised next to no gain, so its structure is the one to which the parallel start relaxed. The order that is lowest in the list ends 0.3 meV per Sc above this one. The list leaves out further states, from −3.4 up."]}}